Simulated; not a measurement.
{"formula": "LaSbP2", "space_group": "Cm", "property": "Bader charges", "method": {"name": "r²SCAN, with Bader's analysis of the density", "program": "our DFT code", "known_error": "In our tests on over 100 crystals, our DFT code's and VASP's mean charges of an element differed by 0.01 e in the median, and by about 0.3 e at most, in perchlorates, where our DFT code's match a calculation with all the electrons."}, "notes": ["Sites are numbered by element in the order of the structure's list, and are given only where an element's atoms differ by 0.05 e or more.", "A Bader charge is not an oxidation state: in a salt it's usually smaller, and in an alloy it also counts how the atoms share the space.", "Our own script averages the atoms' charges, and gives any maximum of the density on a bond between two like atoms of a non-metal or metalloid to those atoms.", "Electrons between the atoms, as in an electride, count as an atom's unless the density has a maximum there.", "The values leave out spin–orbit coupling."], "caution": "The crystal's structure or ground state is in some doubt; see the notes after the results.", "values": {"mean_charges_e": {"La": 1.71, "Sb": 0.48, "P": -1.1}, "charges_of_unlike_sites_e": {"P1": -1.21, "P2": -0.98}, "mean_basin_volumes_Å3": {"La": 21.3, "Sb": 24.8, "P": 26.5}}, "structure": {"cell": {"a": 11.361, "b": 3.999, "c": 4.36, "beta": 91.62}, "sites": [["La", "2a", 0, 0, 0], ["Sb", "2a", 0.237, 0, 0.5487], ["P", "2a", 0.4525, 0, 0.4979], ["P", "2a", 0.721, 0, 0.9509]], "relaxed_in": "r²SCAN", "starting_structure": "a calculated one from the Alexandria database"}, "ground_state": {"method": "r²SCAN", "program": "our DFT code", "energy_above_hull_meV_per_atom": 86, "magnetic_order": "none"}, "notes_on_the_results": {"notes": ["The remaining notes are on the crystal's structure and ground state.", "The ground state's bands, in r²SCAN, touch or overlap only slightly, and that functional can close a real gap."]}, "run_times": {"this_property": ["Our DFT code, r²SCAN single point with Bader charges (4 atoms, 2,112 k-points): 15 s on 16 vCPUs (AMD EPYC)."]}}